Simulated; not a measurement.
{"formula": "LaNiCu2", "space_group": "R3m", "property": "plasma frequency and Fermi velocity", "method": {"name": "r²SCAN", "program": "The DFT code and BoltzTraP2 26.3.1", "known_error": "In our tests on 28 metals, its plasma frequencies missed the measured ones by 13% in the median and were mostly too high, most of all in the magnets Fe and FeSn, at 1.7 and 2.6 times the measured."}, "notes": ["BoltzTraP2 interpolated the bands from 2236 irreducible k-points. The sums over the Fermi surface are at 300 K, without spin–orbit coupling. The plasma frequency is Drude's, unscreened. All electrons are taken to have one mean free path λ, which isn't calculated. Correlations that make electrons heavier are left out."], "structure": {"cell": {"a": 4.15, "c": 14.43}, "sites": [["La", "3a", 0, 0, 0], ["Ni", "3a", 0, 0, 0.1973], ["Cu", "3a", 0, 0, 0.5062], ["Cu", "3a", 0, 0, 0.8034]], "relaxed_in": "r²SCAN", "starting_structure": "a calculated one from the Alexandria database"}, "values": {"plasma_frequency_eV": 3.68, "rms_fermi_velocity_1e5_m_per_s": 4.29, "resistivity_times_mean_free_path_1e-16_ohm_m2": 16.9, "lowest_plasma_frequency_eV": 2.51, "highest_plasma_frequency_eV": 4.14, "resistivity_times_mean_free_path_along_best_axis_1e-16_ohm_m2": 14.1, "resistivity_times_mean_free_path_along_worst_axis_1e-16_ohm_m2": 28.4}, "ground_state": {"method": "r²SCAN", "program": "dft", "energy_above_hull_meV_per_atom": 25, "magnetic_order": "none"}, "notes_on_the_results": {"notes": ["The plasma frequency is 4.14 eV in the ab plane and 2.51 along c, with a root mean square of 3.68. On their own k-mesh, these sums have 0.51 states per eV and atom at the Fermi level.", "The resistivity times λ is 14.1 × 10⁻¹⁶ Ω m² in the ab plane and 28.4 along c, with a harmonic mean of 16.9."]}, "run_times": {"this_property": ["r²SCAN single point with band energies, 5 runs (4 atoms, 675 k-points): from 11 s (bands at 146 k-points) to 23 s (bands at 320 k-points) on 4 vCPUs (AMD EPYC), summing to 90 s.", "r²SCAN single point with band energies, 3 runs (4 atoms, 675 k-points): from 8 s (bands at 786 k-points) to 10 s (bands at 1,118 k-points) on 16 vCPUs (AMD EPYC), summing to 28 s.", "BoltzTraP2, band interpolation and Boltzmann transport, 4 runs (4 atoms, 3 bands): from 5 s (146 irreducible k-points) to 32 s (2,236 irreducible k-points) on 4 vCPUs (AMD EPYC), summing to 49 s.", "Together these used 17 vCPU-minutes."]}}